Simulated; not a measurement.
{"formula": "CsCrSn2Br8", "space_group": "P-1", "property": "magnetic ordering temperature, exchange couplings and magnons", "method": {"name": "r²SCAN+U+rVV10 (U = 1 eV on Cr) fit to collinear orders' energies, with a classical Monte Carlo", "program": "The DFT code and UppASD 6.0.2", "known_error": "On oxides and fluorides with a U it was mostly too low, and came within a quarter of the measured ordering temperature for 7 of 9 in our first test but only 1 of 11 in a second, where it gave 0.1 to 2 times the measured one, and it was far too high for a ferromagnetic iodide."}, "notes": ["The couplings are from the energies of collinear orders, with the relaxed crystal held. 14 runs were made, in cells of up to 24 atoms. The k-meshes have 12 to 18 points.", "The Curie–Weiss temperature is much rougher than an ordering temperature, and can have the wrong sign where couplings compete.", "A coupling's neighbours are the number of such pairs that an atom of its first site has, on average.", "With the same couplings, quantum spins S would have mean-field and Curie–Weiss temperatures (S + 1)/S times as large as these classical ones.", "With a U the couplings and magnons may still be too strong. Classical spins order too low, which can hide that in the temperature.", "The values leave out spin–orbit coupling.", "The remaining notes are on the crystal's structure and ground state.", "In our tests on five chlorides and bromides, the gap in r²SCAN with a U was up to 1.5 eV too narrow.", "r²SCAN+U+rVV10 can choose the wrong magnetic order, or give one to a crystal that really has none."], "caution": "Some of these results are doubtful; see the notes after them.", "values": {"neel_temperature_K": null, "mean_field_temperature_K": 4.6, "curie_weiss_temperature_K": -4.6, "model_keeps_the_order": true, "magnon_bandwidth_meV": 0.79, "fastest_magnon_speed_km_per_s": 0.85, "mean_spins_with_what_they_induce_μB": {"Cr": 3.0}, "chief_couplings": [{"pair": "Cr–Cr", "distance_Å": 7.1, "neighbours": 2, "spins": "opposed", "J_meV": -0.59}]}, "structure": {"cell": {"a": 7.099, "b": 6.968, "c": 8.379, "alpha": 73, "beta": 89.34, "gamma": 90.56}, "sites": [["Cs", "1a", 0, 0, 0], ["Cr", "1g", 0, 0.5, 0.5], ["Sn", "2i", 0.4495, 0.4952, 0.2602], ["Br", "2i", 0.0463, 0.424, 0.224], ["Br", "2i", 0.2458, 0.7753, 0.406], ["Br", "2i", 0.2481, 0.2473, 0.6238], ["Br", "2i", 0.4643, 0.7752, 0.9528]], "relaxed_in": "r²SCAN+U+rVV10 (U = 1 eV on Cr)", "starting_structure": "a calculated one from the Alexandria database"}, "ground_state": {"method": "r²SCAN+U+rVV10", "program": "dft", "energy_above_hull_meV_per_atom": 22, "magnetic_order": "antiferromagnetic"}, "notes_on_the_results": {"notes": ["They are fitted to E = −Σ J e·e over pairs of unit vectors, so a positive J favours parallel spins. There are 4 couplings, out to 9.2 Å, which take in those of longer bonds. Of the couplings, 3 are too small to tell from none, and taken as none. The fit misses the energies by 0.03 meV per spin, where those energies span 1.2 meV per spin. So large a misfit could hide weak couplings that matter, so the results are rough.", "All of one atom's couplings add up to: Cr +1.18 meV. In such a sum each counts as positive where it favours this order. In the model, parallel spins lie 1.2 meV per spin above this order, with the structure held.", "In the model this order is stable against every small turn, so no spiral, canting or other order lies lower.", "In a classical Monte Carlo (UppASD) it orders at 0.15 K, against 4.6 K in mean field. Its couplings of over a twentieth of the strongest join the spins only into chains. The Monte Carlo's figure then rests on what little holds the order together, and on the shape of the sample that was simulated, so it isn't given as a value. Whether and where the real crystal orders would also depend on quantum fluctuations and on the anisotropy, which is left out.", "The magnons are from linear spin-wave theory without anisotropy. The long waves' speed in the slowest direction couldn't be settled."]}, "run_times": {"this_property": ["r²SCAN+U+rVV10 single point, 14 runs (24 atoms, spin-polarised): from 11 s (18 k-points) to 45 s (16 k-points) on 16 vCPUs (Intel Xeon), summing to 5.6 min.", "UppASD, classical Heisenberg Monte Carlo temperature scan with the model's ground state and spin waves (2 spins and 2 couplings per cell, supercells of some thousands of spins): 15 s on 16 vCPUs (Intel Xeon).", "Together these used 93 vCPU-minutes."]}}